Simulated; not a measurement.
{"film": "amorphous Ga–Zn oxide (Ga:Zn = 1:1)", "defect": "one added H", "series": "Added H atoms in amorphous Ga–Zn oxide (Ga:Zn = 1:1), from site to site", "method": "Plane-wave PAW DFT in our DFT code, at the one k-point (¼, ¼, ¼) and at the film's own fixed lattice. r²SCAN found the structures, with the middle of a smooth cutoff at 330 eV in the searches and then at 540 eV. HSE06, DD-PBE0 and HISS are single points at those structures, at 510 eV. DD-PBE0 has 1/ε∞ = 0.306 of exact exchange, by the film's calculated ε∞, and HISS is a double range-separated hybrid. An even number of electrons was relaxed without spin, and then tested for a lower magnetic state in r²SCAN, but in the hybrids only at saddles with a narrow gap. \"HSE06, relaxed\" is no single point, but has each structure converged again in HSE06. At each charge DFT relaxed starting structures about the site, and for a full shell that stayed there a learned potential proposed more. The lowest form at the site was taken, which needn't be the lowest in the cell. Where hops were searched, it then settled, step by step, into any lower minimum that it reaches with its electrons kept, either over less than 0.2 eV or, if that minimum is no hop away, by a way no higher than its lowest hop. Values are for the settled form unless they say otherwise. H was searched throughout one sphere, of radius 3.5 Å about an O, so its forms lie at different places. At +1 it's a hydroxyl. At −1 it was searched as H⁻ on metal, and separately as a hydroxyl beside two electrons that metals trap within 4.2 Å of the H, and a level takes the lower of those in each method unless it says otherwise. That second search mostly began by drawing two metals together as the O between them made way. It had no learned potential, hops or settling, so how fast its form arises is unknown, and charge 0 wasn't started from it. A formation energy has the Fermi level at the conduction edge, counts O from ½O₂ and H from ½H₂ at rest, and has Kumagai and Oba's correction for a charge's images. A level (q/q′) is the Fermi level at which those charges tie. Levels are counted from the same method's conduction edge in the perfect cell, with its atoms at rest, so a negative one is in the gap and a positive one in the band. That edge is at Γ, from a 2×2×2 mesh. Electrons that spread over more than a quarter of the atoms are the band's, and give no value. Atoms' shares and charges, lengths and harmonic wavenumbers are r²SCAN's. A free energy adds the ideal gas and three modes for each atom that comes or goes, and no other change in the film's vibrations or edges. To see whether the glass itself had relaxed, each full shell's form was undone, with any missing O put back in the best of up to 25 holes. A form one hop away wasn't, and may include such a gain. It's the end of one of the lowest few hops, and others may end lower. In, Ga and Zn count as bonded to O within 2.65, 2.35 and 2.5 Å, and to H within 2.45, 2.2 and 2.25. A bond to O is broken or made if it passes that by 0.15 Å on both sides. Coordinates are in Å from the O, the vacant site, the H or the middle of two H.", "film's_making": "The film is modelled by 8 cubic, periodic and stoichiometric cells of 162 atoms, with no surface and no hydrogen of their own. A learned potential cooled each from a melt, at 10 K/ps from 1,900 to 700 K, at no pressure. r²SCAN relaxed the cells to zero pressure, though a cube keeps a shear stress of about 1 GPa, and aged them: it put a vacancy (neutral, and +2) or a proton at each O, or a hydride beside each metal atom, relaxed, undid that and relaxed again, and kept any form that was over 0.04 eV lower with no O–O or metal–metal bond. A wider search can still find lower ones. A sputtered or ALD film isn't made so, and its structure may differ.", "known_errors": "At 34 sites r²SCAN's search was repeated with twice the effort and another seed. Of their 60 forms, 49 kept their energy within 0.05 eV. Seven came out lower, by up to 0.4 eV (about 30% of r²SCAN's gap), and four higher, by up to 0.75. Forms in five compositions were relaxed again in cells eight times as large, in r²SCAN at the lower cutoff and with no new search. Some bare vacancies then gave their electrons to the band, and fell by 0.4 to 1.5 eV (30% of r²SCAN's gap or more), so the small cell can hold forms that a film wouldn't. They were all three neutral ones whose filled level lay within 0.3 eV of the conduction edge, three of 13 from there to 0.7, and seven of nine at +1 within 0.6, but none of 13 deeper forms. With electrons kept at the defect, 39 levels moved by 0.05 eV (root mean square; 4% of that gap), and 81 formation energies by 0.06, but 20 others, in which more than five atoms move over 0.5 Å, by 0.18 (15%). At the same structures, 16 r²SCAN levels differed in VASP by 0.04 eV, and 40 formation energies by 0.07 (root mean squares; 3 and 5% of the gap). From each method's conduction edge, 29 levels lay on average 0.57 eV higher in r²SCAN than in the RPA with G₀W₀'s edge, and 0.40 higher in HSE06 (19 and 14% of G₀W₀'s gap). DD-PBE0's and HISS's differed from the RPA's by 2 and 5% of it (root mean squares), though their gaps are 17% wider. Those tests were made before the hydroxyl was searched at −1. With about twice the starts its energy stayed within 0.05 eV at 17 of 24 sites, fell at six, by up to 0.3 eV (about 25% of r²SCAN's gap), and rose at one, by 0.4. A site then also starts from the whole cell's other minima, which lowered about one in eight, by a median of 0.3 eV and up to 1.2. Others may be missed by as much. In cells eight times as large, 20 forms with two electrons trapped beside one H were relaxed again too. Five of the nine whose filled level lay over r²SCAN's conduction edge or within 0.3 eV of it gave them to the band, but none of 11 deeper ones. With their electrons kept, their levels moved by 0.05 eV (root mean square; 3% of r²SCAN's gap). With the hydroxyl, 13 r²SCAN levels differed in VASP by 0.02 eV (2% of the gap), and 11 lay on average 0.57 eV over the RPA's, HSE06's 0.36 over, DD-PBE0's 0.04 under and HISS's 0.06 over (19, 12, 1 and 2% of G₀W₀'s gap). The correction for images puts its whole charge at the H, which by a model of two point charges lowers its level by about 0.02 eV.", "lab_check": "We found no measured thermodynamic level or formation energy of this defect in an amorphous film, so those and their trends with composition are unchecked. r²SCAN and HSE06 make H a shallow donor in crystalline ZnO, In₂O₃ and β-Ga₂O₃, as H or muonium is observed to be, while DD-PBE0 and HISS put its (+1/−1) level 0.3 eV under β-Ga₂O₃'s conduction edge. In dense amorphous InGaZnO₄ each method makes the lowest H⁺ stabler than the lowest H⁻ up to the conduction edge, in all eight cells, and in HSE06 no neutral atom was stable at any of 58 sites, as measured carriers and muons imply. A hydroxyl beside two trapped electrons, which was searched after that check, is stabler than the cell's lowest H⁺ at the edge in one of them in DD-PBE0 and HISS, and in none in r²SCAN or HSE06. With no bar set, H⁻'s filled level there (at the 50 or so sites where it stood out from the valence band) was on average 27% shallower in HSE06 than a measured state that grows with H but may be OH's, and 3 to 6% deeper in HISS and DD-PBE0. Five of hydrogen's harmonic wavenumbers in crystalline ZnO and In₂O₃ were 5.3% from measured ones in r²SCAN (root mean square, with the stretches' anharmonicity taken out), which just misses our bar of 5%. HSE06's gap of amorphous InGaZnO₄ is 21% under measured ones, and DD-PBE0's and HISS's are 8 to 9% over.", "cell": {"atoms": "Ga36 Zn36 O90", "side_Å": 12.69, "film's_density_g/cm³": 5.17}, "site": "cell 7, site 82, an O that was chosen at random, apart from its cell's others", "cell's_gap_eV": {"r²SCAN": 1.85, "HSE06": 3.09, "DD-PBE0": 4.35, "HISS": 3.98, "HSE06, relaxed": 3.12}, "calculated_static_permittivity_in_the_correction": 10.8, "charges": [{"charge": "+1", "starting_structures": "62, of which 17 went to another place or bonding", "hydrogen_is": "a hydroxyl", "hydrogen": [{"nearest_O_Å": 0.986, "next_O_Å": 1.75, "between_those_O_Å": 2.72, "nearest_O's_metals": "Ga at 1.86 Å (4 O), Zn at 1.97 Å (4 O)", "Bader_charge_e": 0.62}], "from_the_chosen_site_Å": 4.48, "film's_change": {"furthest_move": "O by 0.95 Å", "move_over_0.5_Å": "2 O", "bonds_broken": "1 Ga–O"}, "atoms_within_3.5_Å_xyz": "H 0.00 0.00 0.00; O 0.55 0.82 0.02; O -0.92 -1.44 0.34; Ga 0.64 1.63 -1.65; Zn 0.56 1.43 1.89; Ga -1.90 -1.41 -1.23; O -1.45 0.07 -2.26; Ga 0.44 -2.52 0.90; O 1.81 -2.10 -0.27; Zn -2.13 -0.84 1.83; O -1.27 0.68 2.64; O 1.11 0.41 -2.93; O -3.31 -0.40 0.29; O -0.82 2.77 -1.68; O -0.58 -2.37 -2.36; Ga 3.27 -1.00 0.05; O 3.32 0.82 0.54", "H's_wavenumbers_cm⁻¹": [3292, 1176, 718], "formation_energy_eV": {"r²SCAN": -0.57, "HSE06": -0.34, "DD-PBE0": 0.16, "HISS": -0.08, "HSE06, relaxed": -0.32}, "of_which_the_images'_correction_in_r²SCAN_eV": 0.14, "to_add_for_a_free_energy_eV": {"for its H, against 0.05 bar of H₂": {"100 °C": 0.44}}}, {"charge": "0", "searched_without": "any start from the hydroxyl beside trapped electrons, which with one electron may be a form too, and the lowest", "starting_structures": "2, of which 1 gave electrons to the conduction band", "hydrogen_is": "H on metal", "hydrogen": [{"nearest_O_Å": 2.491, "its_metals": "Zn at 1.72 Å (5 O), Zn at 1.81 Å (4 O)", "Bader_charge_e": -0.19}], "from_the_chosen_site_Å": 2.65, "film's_change": {"furthest_move": "Zn by 0.25 Å"}, "formation_energy_eV": {"r²SCAN": 1.79, "HSE06": 2.23, "DD-PBE0": 2.32, "HISS": 2.39}}, {"charge": "−1", "searched_as": "H⁻ on metal", "starting_structures": "45, of which 7 went to another place or bonding and 1 gave electrons to the conduction band", "hydrogen_is": "H on metal", "hydrogen": [{"nearest_O_Å": 2.585, "its_metals": "Zn at 1.66 Å (4 O), Zn at 1.69 Å (4 O)", "Bader_charge_e": -0.43}], "from_the_chosen_site_Å": 2.61, "film's_change": {"furthest_move": "Zn by 0.39 Å"}, "atoms_within_3.5_Å_xyz": "H 0.00 0.00 0.00; Zn 1.44 -0.62 0.55; Zn -0.77 1.37 -0.63; O 0.55 -0.57 2.46; O 0.20 0.86 -2.54; O 0.38 -2.48 -1.01; O -2.47 0.25 -1.11; O 0.42 2.64 0.54; O 2.90 0.84 0.73; O 2.68 -0.88 -1.33; Ga -1.06 -1.41 2.59; Ga -3.14 0.12 0.59; O -2.54 1.85 1.08; Ga 2.24 2.51 0.36; O -2.60 -0.53 2.22; O 2.25 -2.54 0.73; O -0.88 -2.94 1.63", "H's_wavenumbers_cm⁻¹": [1703, 792, 654], "highest_filled_Kohn–Sham_level_with_over_8%_on_H,_where_near_or_over_the_valence_edge_eV": {"r²SCAN": -1.07, "HSE06": -2.12, "DD-PBE0": -3.33, "HISS": -2.9, "HSE06, relaxed": -2.16}, "formation_energy_eV": {"r²SCAN": 0.64, "HSE06": 0.46, "DD-PBE0": -0.08, "HISS": 0.08, "HSE06, relaxed": 0.44}, "of_which_the_images'_correction_in_r²SCAN_eV": 0.14, "to_add_for_a_free_energy_eV": {"for its H, against 0.05 bar of H₂": {"100 °C": 0.31, "250 °C": 0.43}}}, {"charge": "−1", "searched_as": "a hydroxyl beside two trapped electrons", "starting_structures": "91, of which 12 gave electrons to the conduction band, 22 went to another place or bonding and 3 trapped their charge elsewhere in the film", "hydrogen_is": "a hydroxyl", "hydrogen": [{"nearest_O_Å": 0.975, "next_O_Å": 1.87, "between_those_O_Å": 2.72, "nearest_O's_metals": "Zn at 1.94 Å (4 O), Zn at 2.05 Å (6 O)", "Bader_charge_e": 0.59}], "trapped_electrons": {"of_the_highest_filled_level": "Ga with 3 O has 18% (and gains 0.63 e), Ga with 3 O has 17% (and gains 0.55 e)", "closest_of_those_metals": "Ga–Ga at 2.41 Å, against 2.96 in the perfect film"}, "from_the_chosen_site_Å": 2.49, "film's_change": {"furthest_move": "O by 1.92 Å", "move_over_0.5_Å": "1 O", "bonds_broken": "1 Ga–O", "bonds_made": "1 Zn–O"}, "atoms_within_3.5_Å_xyz": "H 0.00 0.00 0.00; O 0.21 0.72 0.62; O 0.74 -1.49 -0.86; Zn 2.10 0.30 0.68; Zn -0.49 2.38 -0.37; O -2.12 1.21 -0.87; O -0.42 -1.82 1.83; Ga -0.73 -1.69 -1.98; Ga -0.49 -0.20 2.71; O 0.56 1.77 -2.25; Ga 1.05 -2.60 0.95; Ga -2.78 1.08 0.83; O 2.63 -1.59 1.00; O -2.32 -1.98 -1.07; Zn -1.81 -2.59 0.71; O 3.09 0.06 -1.13; O -2.23 0.42 2.45; O -1.11 -0.42 -3.22; Ga 2.62 -1.84 -1.40", "H's_wavenumbers_cm⁻¹": [3560, 940, 821], "trapped_electrons'_Kohn–Sham_level_eV": {"r²SCAN": -0.97, "HSE06": -1.78, "DD-PBE0": -2.91, "HISS": -2.42, "HSE06, relaxed": -1.79}, "formation_energy_eV": {"r²SCAN": 0.75, "HSE06": 0.53, "DD-PBE0": 0.03, "HISS": 0.26, "HSE06, relaxed": 0.51}, "of_which_the_images'_correction_in_r²SCAN_eV": 0.12, "to_add_for_a_free_energy_eV": {"for its H, against 0.05 bar of H₂": {"100 °C": 0.45}}, "relaxed_at_+1,_in_r²SCAN_at_the_lower_cutoff": {"over_the_form_given_at_+1_eV": 0.53, "film's_furthest_atom_from_its_first_place_Å": 0.86}}], "level_(+1/−1)_from_the_conduction_edge_eV": {"r²SCAN": 0.61, "HSE06": 0.4, "DD-PBE0": -0.12, "HISS": 0.08, "HSE06, relaxed": 0.38}, "that_level_with_each_form_at_−1_eV": {"searched as H⁻ on metal": {"r²SCAN": 0.61, "HSE06": 0.4, "DD-PBE0": -0.12, "HISS": 0.08, "HSE06, relaxed": 0.38}, "searched as a hydroxyl beside two trapped electrons": {"r²SCAN": 0.66, "HSE06": 0.43, "DD-PBE0": -0.07, "HISS": 0.17, "HSE06, relaxed": 0.41}}, "stable_charge_at_the_conduction_edge,_before_any_hop": {"r²SCAN": "+1", "HSE06": "+1", "DD-PBE0": "−1", "HISS": "+1", "HSE06, relaxed": "+1"}, "those_methods_agree_on_it": false, "notes": ["At charge +1, it settled outside the places or the bonding that were searched, and the values are for where it went.", "At charge +1, the film doesn't go back once the defect is undone, but in r²SCAN stays 0.10 eV over where it began.", "At charge 0, in relaxed HSE06, the electrons lie in the conduction band, so there is no value.", "At charge 0, the program warns of gap_may_close in relaxed HSE06.", "At charge 0, relaxing in HSE06 led to another structure, with a move of 1.7 Å, so that has no value."], "note_on_the_runs": "A run of rough relaxations has up to four, with the time of all and the steps of the longest.", "run_times": ["rough r²SCAN relaxations of a search, in our DFT code, 58 runs (162 to 163 atoms): 67 to 2,412 s each on 4 vCPUs (AMD EPYC, Intel Xeon).", "relaxations with a learned potential, and not DFT, 2 runs (163 atoms): 4 to 5 s each on one shared H100.", "r²SCAN relaxation and single point, in our DFT code, 5 runs (162 to 163 atoms): 235 to 565 s each on 8 vCPUs (Intel Xeon).", "single points in HSE06, DD-PBE0, HISS, with the search for lower states, in our DFT code, 4 runs (163 atoms): 40 to 93 s each on one H100.", "HSE06 relaxation and single point, in our DFT code, 4 runs (163 atoms): 20 to 72 s each on one H100.", "r²SCAN force constants by finite differences, in our DFT code, 3 runs (163 atoms): 335 to 609 s each on 8 vCPUs (AMD EPYC, Intel Xeon).", "the molecule H₂ in each method, in our DFT code (2 atoms): 50 s on one H200.", "rough r²SCAN relaxations of a search, in our DFT code (162 atoms): 8 s on one H200.", "r²SCAN relaxation and single point, in our DFT code (162 atoms): 11 s on one H200.", "single points in HSE06, DD-PBE0, HISS, with the search for lower states, in our DFT code (162 atoms): 34 s on one H200.", "HSE06 relaxation and single point, in our DFT code (162 atoms): 17 s on one H200.", "single points in r²SCAN, HSE06, DD-PBE0, HISS, with the search for lower states, in our DFT code (162 atoms): 113 s on one H200.", "single points in HSE06, with the search for lower states, in our DFT code (162 atoms): 30 s on one H200."]}